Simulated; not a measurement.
{"formula": "Rb2CoS2", "space_group": "Ibam", "property": "phonon spectrum", "method": {"name": "harmonic phonons by finite displacements in r²SCAN+rVV10", "program": "The DFT code for the forces and phonopy 4.13 for the interpolation, with our own scripts for the force constants and sums", "known_error": "In our tests of r²SCAN on magnetic insulators, mostly with a U, the highest optical frequency at Γ, without any longitudinal shift, was typically 1% from the measured one and at worst 35% (17 crystals), and the entropy, which lacks the spins' part, up to 22% too low (4)."}, "notes": ["The force constants are from frozen waves at 5 distinct wavevectors, on a superlattice that is at least 12 Å across.", "The LO–TO splitting is from Born charges and ε∞ found by perturbation theory with PBEsol+U, on the crystal as relaxed in PBEsol+U, with a U of 3.32 eV on Co, so the longitudinal modes and the highest frequency are less sure than the rest.", "The optical frequencies at Γ are without the shift of the longitudinal modes.", "The sums over the modes are given whether or not the crystal survives to each temperature, and leave out anharmonicity, thermal expansion and the spins' part.", "An instability between the calculated wavevectors could be missed, as could a weak one to a uniform strain.", "The Debye temperature is that of a Debye spectrum with the same mean frequency, and can lie far from the usual one, which rests on the sound waves.", "The dispersion's lines are in the reciprocal axes of the conventional cell, and run from Γ up to the wave that doubles the primitive cell. A point with * is interpolated, which is least sure for the lowest branches, and can make a real mode imaginary. At ζ = 0 the longitudinal modes have their shift for that direction.", "Wavevectors q are in the reciprocal axes of the conventional cell. After ≡ comes the shortest equivalent one.", "The remaining notes are on the crystal's structure and ground state.", "Without a U, the gap in r²SCAN+rVV10 of a compound with moments on an open d shell can be several times too narrow.", "r²SCAN+rVV10 can choose the wrong magnetic order, or give one to a crystal that really has none."], "values": {"has_imaginary_modes": false, "highest_frequency_cm-1": 319, "optical_frequencies_at_gamma_cm-1": [64, 66, 69, 75, 76, 82, 84, 89, 94, 97, 108, 116, 122, 126, 131, 147, 153, 160, 161, 250, 253, 264, 268, 279, 285, 295, 311], "highest_longitudinal_frequency_at_gamma_cm-1": 319, "frequencies_at_zone_boundary_cm-1": {"q = (0, 0, 1) ≡ (0, 1, 0)": [16, 21, 30, 59, 60, 61, 77, 79, 81, 82, 93, 101, 105, 115, 116, 118, 125, 131, 147, 156, 157, 160, 250, 252, 264, 268, 284, 297, 310, 310], "q = (1/2, 1/2, 0)": [40, 43, 49, 56, 62, 63, 67, 71, 78, 87, 87, 92, 106, 115, 115, 122, 125, 132, 152, 154, 160, 164, 250, 253, 264, 268, 283, 297, 300, 319], "q = (0, 1/2, 1/2)": [53, 53, 57, 57, 64, 64, 72, 72, 80, 80, 92, 92, 113, 113, 116, 116, 125, 125, 138, 138, 167, 167, 257, 257, 279, 279, 283, 283, 306, 306], "q = (1/2, 0, 1/2)": [55, 55, 59, 59, 65, 65, 72, 72, 80, 80, 87, 87, 108, 108, 119, 119, 130, 130, 135, 135, 171, 171, 258, 258, 280, 280, 286, 286, 299, 299]}, "dispersion_cm-1": {"(ζ, 0, 0)": {"ζ = 0": [0, 0, 0, 65, 66, 69, 75, 76, 82, 84, 89, 94, 97, 108, 122, 126, 131, 139, 147, 153, 160, 165, 250, 253, 264, 268, 285, 295, 305, 311], "ζ = 1/2*": [36, 40, 50, 59, 64, 65, 66, 66, 76, 87, 91, 93, 106, 106, 121, 123, 125, 132, 154, 154, 159, 164, 250, 253, 264, 268, 286, 297, 298, 319], "ζ = 1": [16, 21, 30, 59, 60, 61, 77, 79, 81, 82, 93, 101, 105, 115, 116, 118, 125, 131, 147, 156, 157, 160, 250, 252, 264, 268, 284, 297, 310, 310]}, "(0, ζ, 0)": {"ζ = 0": [0, 0, 0, 64, 66, 69, 75, 78, 82, 84, 89, 94, 97, 108, 116, 126, 130, 131, 153, 157, 160, 161, 250, 253, 264, 268, 279, 295, 311, 313], "ζ = 1/2*": [11, 17, 46, 48, 63, 66, 67, 81, 83, 85, 91, 99, 99, 107, 121, 125, 125, 131, 150, 157, 159, 160, 250, 253, 264, 268, 282, 296, 310, 311], "ζ = 1": [16, 21, 30, 59, 60, 61, 77, 79, 81, 82, 93, 101, 105, 115, 116, 118, 125, 131, 147, 156, 157, 160, 250, 252, 264, 268, 284, 297, 310, 310]}, "(0, 0, ζ)": {"ζ = 0": [0, 0, 0, 64, 66, 69, 75, 76, 82, 84, 89, 94, 105, 108, 116, 122, 126, 131, 147, 153, 160, 161, 250, 253, 264, 279, 285, 295, 311, 319], "ζ = 1/2*": [40, 49, 60, 62, 62, 69, 70, 76, 80, 83, 91, 92, 104, 115, 117, 120, 123, 125, 138, 138, 164, 168, 257, 257, 280, 280, 281, 287, 298, 310], "ζ = 1": [16, 21, 30, 59, 60, 61, 77, 79, 81, 82, 93, 101, 105, 115, 116, 118, 125, 131, 147, 156, 157, 160, 250, 252, 264, 268, 284, 297, 310, 310]}}, "density_of_states": {"bin_width_cm-1": 20, "percent_of_modes": [0, 3, 10, 16, 11, 12, 9, 7, 5, 0, 0, 0, 7, 5, 10, 5]}, "mean_frequency_cm-1": 146, "mean_frequency_by_element_cm-1": {"Rb": 78, "Co": 167, "S": 203}, "debye_temperature_of_the_mean_frequency_K": 280, "widest_gap_cm-1": 77, "branch_groups": [{"branches": 22, "range_cm-1": [0, 172], "kinetic_energy_percent": {"Rb": 54, "S": 27, "Co": 19}}, {"branches": 8, "range_cm-1": [249, 319], "kinetic_energy_percent": {"S": 76, "Co": 23}}], "zero_point_energy_meV_per_atom": 27.2, "vibrational_free_energy_meV_per_atom": {"50 K": 26, "100 K": 20, "200 K": -4, "298 K": -39, "600 K": -191, "1000 K": -452}, "vibrational_entropy_J_per_K_mol_atoms": {"50 K": 6.3, "100 K": 16.0, "200 K": 29.9, "298 K": 39.1, "600 K": 56.0, "1000 K": 68.6}, "isochoric_heat_capacity_J_per_K_mol_atoms": {"50 K": 10.3, "100 K": 17.4, "200 K": 22.3, "298 K": 23.6, "600 K": 24.6, "1000 K": 24.8}, "isochoric_specific_heat_at_298_K_J_per_g_K": 0.402, "mean_on_site_force_constant_N_per_m": {"Rb": 34, "Co": 121, "S": 91}, "rms_displacement_along_one_axis_at_298_K_Å": {"Rb": 0.15, "Co": 0.124, "S": 0.136}, "rms_displacement_along_one_axis_at_0_K_Å": {"Rb": 0.054, "Co": 0.049, "S": 0.059}, "rms_displacement_by_axis_at_298_K_Å": {"Rb": {"a": 0.15, "b": 0.155, "c": 0.144}, "Co": {"a": 0.123, "b": 0.132, "c": 0.116}, "S": {"a": 0.144, "b": 0.141, "c": 0.122}}}, "structure": {"cell": {"a": 6.887, "b": 13.056, "c": 6.135}, "sites": [["Rb", "8j", 0.1609, 0.352, 0], ["Co", "4a", 0, 0, 0.25], ["S", "8j", 0.175, 0.0966, 0]], "relaxed_in": "r²SCAN+rVV10", "starting_structure": "a calculated one from the Materials Project"}, "ground_state": {"method": "r²SCAN+rVV10", "program": "dft", "energy_above_hull_meV_per_atom": 0, "magnetic_order": "antiferromagnetic"}, "notes_on_the_results": {"notes": ["The zone's boundary is listed only where a wave doubles the cell. The softest mode there has 54% of its kinetic energy on Rb, 24% on S and 22% on Co, and moves the atoms mostly along c.", "The forces are those of its calculated antiferromagnetic order at 0 K."]}, "run_times": {"this_property": ["r²SCAN+rVV10 single point, 42 runs (spin-polarised): from 14 s (10 atoms, 128 k-points) to 68 s (20 atoms, 64 k-points) on 16 vCPUs (AMD EPYC), summing to 32 min.", "PBEsol+U single point, 5 runs (10 atoms, spin-polarised): from 8 s (32 k-points) to 20 s (147 k-points) on 4 vCPUs (AMD EPYC), summing to 55 s.", "PBEsol+U search for the lowest filling of the orbitals, 2 runs (10 atoms, 16 k-points, spin-polarised, light settings): 7 to 16 s each on 4 vCPUs (AMD EPYC).", "PBEsol+U relaxation (10 atoms, 32 k-points, spin-polarised, 4 steps): 17 s on 4 vCPUs (AMD EPYC).", "PBEsol+U single point with band energies, 2 runs (10 atoms, 147 k-points, spin-polarised): 13 s (bands at 62 k-points) and 18 s (bands at 65 k-points) on 16 vCPUs (AMD EPYC).", "PBEsol+U single point with band energies (10 atoms, 147 k-points, bands at 30 k-points, spin-polarised): 46 s on 4 vCPUs (AMD EPYC).", "PBEsol+U DFPT permittivity and Born charges with their ground state (10 atoms, 48 k-points, further k-points of its own for the field's response, spin-polarised): 42 s on 16 vCPUs (AMD EPYC).", "phonopy, phonon spectrum and thermal properties from given force constants (10 atoms): 3 s on 4 vCPUs (AMD EPYC).", "phonopy, phonon density of states from given force constants (10 atoms): 2 s on 4 vCPUs (AMD EPYC).", "phonopy, phonon dispersion from given force constants (10 atoms): 2 s on 4 vCPUs (AMD EPYC).", "Together these used 9.1 vCPU-hours."]}}